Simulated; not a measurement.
{"formula": "Cd5OS4", "space_group": "I-4m2", "property": "spin–orbit splittings at the band edges", "method": {"name": "r²SCAN with spin–orbit coupling", "program": "dft", "known_error": "In our tests on 11 semiconductors with no atom heavier than tellurium, r²SCAN's split-off energies were typically 5% under the measured ones (in Carrier and Wei, arXiv:cond-mat/0403409), while its gaps are usually too narrow, and its spin splittings have had only one test against measurement (Sakano et al., arXiv:1205.3005)."}, "notes": ["The bands, and so the gap, were made self-consistent with spin–orbit coupling, with no atom moved.", "The remaining notes are on the crystal's structure and ground state.", "The gap of an oxide of Zn, Cd, In or tetravalent Sn in r²SCAN is often half the real one."], "values": {"r²SCAN_gap_without_the_coupling_eV": 1.17, "r²SCAN_gap_with_the_coupling_eV": 1.16, "valence_top_at": "Γ", "conduction_bottom_at": "Γ", "valence_spin_splitting_meV": 0, "valence_spin_splitting_coefficient_α_eV_Å": "under 0.05", "conduction_spin_splitting_meV": 0, "conduction_spin_splitting_coefficient_α_eV_Å": "under 0.05"}, "structure": {"cell": {"a": 4.093, "c": 27.639}, "sites": [["Cd", "2a", 0, 0, 0], ["Cd", "4e", 0, 0, 0.2165], ["Cd", "4e", 0, 0, 0.3913], ["O", "2c", 0, 0.5, 0.25], ["S", "4f", 0, 0.5, 0.0543], ["S", "4f", 0, 0.5, 0.6627]], "relaxed_in": "r²SCAN", "starting_structure": "a calculated one, made by putting other elements into a structure from the Materials Project or the Crystallography Open Database and relaxing it with the learned potential PET-OMat"}, "ground_state": {"method": "r²SCAN", "program": "dft", "energy_above_hull_meV_per_atom": 48, "magnetic_order": "none"}, "notes_on_the_results": {"notes": ["Without the coupling, the valence edge at Γ has three levels within 12 meV. With it, the second pair of levels there lies 10 meV lower than the first, and the third 37 meV lower. The closest fit to one threefold level has a split-off energy of 30 meV. That doesn't count as a value, since unrelated levels can fit so small an energy by chance.", "Without the coupling, the conduction edge isn't a threefold level that lies clear of the other bands, so it gets no split-off energy.", "Spins at the valence edge: the band's two branches lie within 1 meV of each other. Near Γ they have no splitting that is linear in k, or one with a coefficient under 0.05 eV Å.", "Spins at the conduction edge: the band's two branches lie within 1 meV of each other. Near Γ they have no splitting that is linear in k, or one with a coefficient under 0.05 eV Å."]}, "run_times": {"this_property": ["r²SCAN+SOC single point with band energies (10 atoms, 49 k-points, with a search for the band edges over many further k-points): 33 s on 16 vCPUs (AMD EPYC)."]}}